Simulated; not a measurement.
{"formula": "Ni2V2O7", "space_group": "C2/m", "property": "dielectric response", "method": {"name": "r²SCAN+U (U = 2.4 eV on Ni and 1 eV on V) finite displacements for the vibrations and the Born charges, by forces and Berry phases, and HSE06 perturbation theory for the electronic permittivity, at 0 K, in its magnetic order", "program": "dft", "known_error": "In our tests of this method on magnetic insulators in which HSE06 gave a value, most of them with a U, the electronic permittivity was typically 5% from the measured one (12 crystals, whose mean errors reached 10%), and the static one typically 7% (15, many measured at room temperature, whose mean errors reached 21%)."}, "notes": ["Perturbation theory here doesn't take r²SCAN with spin, so the electronic permittivity is HSE06's, on the same structure.", "The indices and the reflectance, at normal incidence, hold well below the gap and above the vibrations, and the polarisability is by Clausius and Mossotti's relation. A single permittivity is a mean over directions, and the single index and the reflectance follow from the mean electronic permittivity. The principal indices are listed lowest first, and the birefringence is their spread.", "Tensors have x along a and y in the plane of a and b, and a Born tensor is that of the atom at its site's listed position, with a row for each direction of the field. An element's sites are numbered in the structure's order.", "The listed frequencies are harmonic, at Γ and transverse, with each degenerate set given once. Stability away from Γ wasn't calculated.", "The remaining notes are on the crystal's structure and ground state.", "In our tests on oxides of divalent Mn or Ni, the gap in r²SCAN with a U was mostly too narrow, by up to 1.8 eV.", "r²SCAN+U can choose the wrong magnetic order, or give one to a crystal that really has none."], "values": {"static_permittivity": 37.0, "electronic_permittivity": 4.91, "ionic_permittivity": 32.1, "refractive_index": 2.22, "principal_refractive_indices": [2.168, 2.192, 2.284], "birefringence": 0.116, "reflectance_below_the_gap": 0.143, "electronic_polarisability_Å3_per_formula_unit": 17.5, "static_permittivity_tensor": [[84.8, 0, -15.7], [0, 10.6, 0], [-15.7, 0, 15.7]], "electronic_permittivity_tensor": [[5.11, 0, -0.18], [0, 4.7, 0], [-0.18, 0, 4.91]], "born_charges_e": [{"site": "Ni", "mean": 2.61, "tensor": [[2.36, 0, -0.15], [0, 2.56, 0], [-0.11, 0, 2.9]]}, {"site": "V", "mean": 5.42, "tensor": [[7.01, 0, -0.56], [0, 4.54, 0], [-0.46, 0, 4.7]]}, {"site": "O1", "mean": -3.16, "tensor": [[-7.52, 0, 2.19], [0, -0.62, 0], [2.27, 0, -1.35]]}, {"site": "O2", "mean": -2.34, "tensor": [[-2.6, 0, -1.2], [0, -1.13, 0], [-0.85, 0, -3.27]]}, {"site": "O3", "mean": -2.05, "tensor": [[-1.5, -0.18, 0.41], [0.05, -2.83, 1.53], [0.14, 1.65, -1.83]]}], "infrared_active_frequencies_cm-1": [90, 121, 170, 200, 204, 270, 295, 307, 365, 406, 492, 618, 743, 774, 923], "permittivity_that_each_adds": [22.1, 0.71, 0.57, 0.03, 3.91, 0.47, 0.91, 0.52, 0.01, 0.08, 0.05, 1.02, 0.86, 0.7, 0.2], "other_optical_frequencies_cm-1": [128, 171, 181, 188, 261, 298, 300, 338, 356, 384, 403, 490, 748, 860, 875], "highest_polar_longitudinal_frequency_cm-1": 1045}, "structure": {"cell": {"a": 6.245, "b": 8.577, "c": 4.94, "beta": 101.1}, "sites": [["Ni", "4g", 0, 0.317, 0], ["V", "4i", 0.249, 0, 0.3936], ["O", "2c", 0, 0, 0.5], ["O", "4i", 0.4181, 0, 0.7247], ["O", "8j", 0.2311, 0.1675, 0.2061]], "relaxed_in": "r²SCAN+U (U = 2.4 eV on Ni and 1 eV on V)", "starting_structure": "a calculated one from the Open Quantum Materials Database"}, "ground_state": {"method": "r²SCAN+U", "program": "dft", "energy_above_hull_meV_per_atom": 51, "magnetic_order": "antiferromagnetic"}, "notes_on_the_results": {"notes": ["Of the 32.1 that the ions add to the mean permittivity, 22.1 comes from the vibration at 90 cm⁻¹ (kinetic energy 56% O and 40% V) and 3.91 from that at 204 cm⁻¹ (58% Ni and 37% O). The polar vibrations' mean frequency, weighted by what each adds and taken over inverse squares, is 105 cm⁻¹.", "The lowest optical vibration's kinetic energy is 56% O and 40% V, and the highest one's 99% O.", "The structure's symmetry forbids piezoelectricity.", "For comparison, the crystal was relaxed again and calculated wholly in PBEsol, with a U of 6.2 eV on Ni and 2.4 eV on V. Its volume there is 0.1% larger. Its gap on the k-mesh is then 2.22 eV. That gives a mean electronic permittivity of 5.65 and a static one of 37.0, with the lowest vibration at 105 cm⁻¹. That relaxation, and any run in PBEsol with phonons or Berry phases, count in this record's times, but not in its values.", "The remaining notes are on the crystal's structure and ground state.", "The crystal lies 51 meV per atom above another structure of this formula, a measured one (COD 9007601) in space group P2_1/c."]}, "run_times": {"this_property": ["r²SCAN+U finite-difference Γ-point phonons with their ground state (22 atoms, 75 k-points, spin-polarised): 7.2 min on 16 vCPUs (AMD EPYC).", "r²SCAN+U single point with Berry-phase polarisation, 21 runs (22 atoms, 108 k-points, spin-polarised): 16 to 56 s each on 16 vCPUs (AMD EPYC), summing to 14 min.", "HSE06 single point (22 atoms, 18 k-points, spin-polarised): 24 s on 16 vCPUs (AMD EPYC).", "HSE06 DFPT permittivity and Born charges with their ground state (22 atoms, 18 k-points, further k-points of its own for the field's response, spin-polarised): 4.4 min on 32 vCPUs (AMD EPYC).", "PBEsol+U single point (22 atoms, 45 k-points, spin-polarised): 11 s on 4 vCPUs (AMD EPYC).", "PBEsol+U single point (22 atoms, 147 k-points, spin-polarised): 16 s on 16 vCPUs (AMD EPYC).", "PBEsol+U relaxation (22 atoms, 45 k-points, spin-polarised, 6 steps): 14 s on 16 vCPUs (AMD EPYC).", "PBEsol+U single point with band energies, 3 runs (22 atoms, 147 k-points, spin-polarised): from 18 s (bands at 26 k-points) to 26 s (bands at 91 k-points) on 16 vCPUs, summing to 63 s.", "PBEsol+U DFPT Γ-point phonons, permittivity and Born charges with their ground state (22 atoms, 75 k-points, further k-points of its own for the field's response, spin-polarised): 2.1 min on 16 vCPUs (AMD EPYC).", "Together these used 9.2 vCPU-hours."]}}